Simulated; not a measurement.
{"formula": "Ba2Ti3S8", "space_group": "C2/m", "property": "lattice thermal conductivity", "of": {"temperature_K": 300}, "method": {"name": "the phonons' Boltzmann equation by relaxation times, with three-phonon and isotope scattering, and wave-like tunnelling between branches, on forces from r²SCAN+rVV10", "program": "The DFT code and phono3py 4.13, with our own scripts for the force constants", "known_error": "In our tests near 300 K, some in PBEsol, crystals that were too anharmonic for this method or had imaginary modes came out at 0.3 to 4 times the measured value."}, "notes": ["The crystal is taken as perfectly ordered, and any mixing of its elements on one kind of site, as in a solid solution, would usually lower the conductivity, and greatly if their masses differ widely.", "An element's sites are numbered in the order in which the structure lists them.", "Wavevectors q are in the reciprocal axes of the conventional cell."], "caution": "Some of these results are doubtful; see the notes after them.", "structure": {"cell": {"a": 14.73, "b": 7.216, "c": 6.308, "beta": 107.39}, "sites": [["Ba", "4i", 0.2593, 0, 0.8192], ["Ti", "2a", 0, 0, 0], ["Ti", "4h", 0, 0.2615, 0.5], ["S", "4i", 0.0949, 0, 0.3891], ["S", "4i", 0.3947, 0, 0.533], ["S", "8j", 0.0928, 0.2353, 0.888]], "relaxed_in": "r²SCAN+rVV10", "starting_structure": "a calculated one from the Alexandria database"}, "values": {"conductivity_W_per_m_K": null}, "ground_state": {"method": "r²SCAN+rVV10", "program": "dft", "energy_above_hull_meV_per_atom": 104, "magnetic_order": "none"}, "notes_on_the_results": {"notes": ["The conductivity isn't settled, since the fitted force constants give imaginary phonons, among them one of 6i cm⁻¹ at q = (1/3, 0, −1/12) (in the Brillouin zone of C2/m), moving the atoms mostly along b, with 42% of its kinetic energy on Ba, 36% on S (19% on S3) and 22% on Ti (15% on Ti2), which may be the fit's error or a real instability.", "With the imaginary modes simply left out, phono3py gives 1.4 W/(m K) at 300 K, as a mean over directions, with principal values from 1.1 to 1.8. That is by relaxation times and tunnelling, and without four-phonon scattering. It may be far off, and counts as no value. In our test in DFT, five real crystals with modes of up to 110i cm⁻¹ came out at 0.3 to 1.9 times their measured conductivities.", "Its harmonic spectrum, by frozen waves, leaves it unsettled whether any mode is imaginary. The lowest came out at 7i cm⁻¹ at q = (1, 0, 1/2).", "The remaining notes are on the crystal's structure and ground state.", "At its size, the gap in r²SCAN+rVV10 is typically 20 to 40% too narrow, by our tests, and can be under half the real one."]}, "run_times": {"this_property": ["Drawing of randomly displaced supercells: 1 s on 4 vCPUs (AMD EPYC).", "r²SCAN+rVV10 single point, 112 runs: from 6 s (52 atoms, 4 k-points) to 46 s (65 atoms, 6 k-points) on 16 vCPUs, summing to 26 min.", "r²SCAN DFPT permittivity and Born charges with their ground state (13 atoms, 75 k-points, further k-points of its own for the field's response): 40 s on 16 vCPUs (AMD EPYC).", "phono3py, harmonic phonons, after a fit of force constants to given forces (13 atoms, 810 q-points): 84 s on 16 vCPUs (AMD EPYC).", "phono3py, phonon Boltzmann transport by relaxation times with three-phonon scattering, after a fit of force constants to given forces (13 atoms, 810 q-points): 8.1 min on 16 vCPUs (AMD EPYC).", "Together these used 9.7 vCPU-hours."]}}